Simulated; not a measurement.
{"formula": "Ni5Cu7", "space_group": "C2/m", "property": "relaxed structure and formation energy", "method": {"name": "r²SCAN", "program": "dft", "known_error": "On magnetic metals in our tests, it missed measured formation enthalpies by 0.08 eV per atom and volumes by 2% on average. Its competing phases and elements may have used any of our builds. Put on one zero, their energies agreed within 0.13 meV per atom in nine of ten, but about one magnetic run in fifty ended in another state."}, "notes": ["A learned potential took the relaxation's first steps, and DFT finished it. No distortion of lower symmetry was looked for, except any that an order of spins or orbitals brings, so the crystal may be unstable against one.", "The hull is built from a list of measured and predicted phases of these elements, in the same method. Most of those were relaxed by a learned potential and then loosely by DFT, which in a few left the potential's cell as it was.", "In our tests the cohesive energies of 22 transition metals missed by 0.4 eV per atom on average, and a compound carries its elements' errors in proportion.", "The states at the Fermi level are averaged over about 0.1 eV.", "A label such as Ni1 counts that element's sites, in the structure's order.", "The formation energy is relative to ferromagnetic fcc Ni and fcc Cu.", "r²SCAN can give a metal moments that are too large, or that the real one lacks, and can choose the wrong order."], "caution": "Some of these results are doubtful; see the notes after them.", "values": {"formation_energy_eV_per_atom": 0.048, "energy_above_hull_meV_per_atom": 48, "cohesive_energy_eV_per_atom": 4.16, "band_gap_eV": 0.0, "states_at_fermi_level_per_eV_per_atom": 0.7, "unenhanced_sommerfeld_coefficient_mJ_per_K2_per_mol_of_atoms": 1.64, "density_g_per_cm3": 9.31, "volume_Å3_per_atom": 10.98, "magnetic_order": "antiferromagnetic", "kind_of_order_is_decided_in_this_method": false, "net_moment_μB_per_formula_unit": 0.0, "dimensions_of_bonding": 3, "is_polar": false, "nearest_neighbours_Å": {"Ni–Cu": 2.45, "Ni–Ni": 2.45, "Cu–Cu": 2.48}, "neighbours": {"Ni1": "10 Cu (8 at 2.49 and 2 at 2.51 Å) and 2 Ni at 2.49 Å [cuboctahedron]", "Ni2": "5 Ni (2 at 2.45 and 3 at 2.46 Å) and 7 Cu at 2.45 to 2.53 Å [cuboctahedron]", "Ni3": "4 Ni (3 at 2.46 and 1 at 2.49 Å) and 8 Cu at 2.48 to 2.53 Å [cuboctahedron]", "Cu1": "6 Cu (4 at 2.48 and 2 at 2.50 Å) and 6 Ni (2 at 2.50 and 4 at 2.52 Å) [cuboctahedron]", "Cu2 and Cu3": "7 Cu at 2.48 to 2.51 Å and 5 Ni at 2.49 to 2.53 Å [cuboctahedron]", "Cu4": "7 Ni at 2.45 to 2.51 Å and 5 Cu (1 at 2.49 and 4 at 2.50 Å) [cuboctahedron]"}, "lowest_mixture_of_other_formulas": [{"formula": "Cu", "share_of_atoms": 0.583}, {"formula": "Ni", "share_of_atoms": 0.417}], "energy_above_that_mixture_meV_per_atom": 48}, "structure": {"cell": {"a": 10.601, "b": 3.519, "c": 7.902, "beta": 116.66}, "sites": [["Ni", "2a", 0, 0, 0], ["Ni", "4i", 0.1711, 0, 0.5034], ["Ni", "4i", 0.2488, 0, 0.2528], ["Cu", "2d", 0, 0.5, 0.5], ["Cu", "4i", 0.0831, 0, 0.748], ["Cu", "4i", 0.3333, 0, 0.9994], ["Cu", "4i", 0.4165, 0, 0.7502]], "relaxed_in": "r²SCAN", "before_relaxation": {"source": "a calculated one from the Alexandria database", "space_group": "C2/m", "cell": {"a": 10.721, "b": 3.579, "c": 7.983, "beta": 116.69}, "sites": [["Ni", "2a", 0, 0, 0], ["Ni", "4i", 0.1703, 0, 0.5024], ["Ni", "4i", 0.2484, 0, 0.2525], ["Cu", "2d", 0, 0.5, 0.5], ["Cu", "4i", 0.0834, 0, 0.7479], ["Cu", "4i", 0.3335, 0, 0.9995], ["Cu", "4i", 0.416, 0, 0.7499]]}}, "notes_on_the_results": {"notes": ["Another structure of this formula, one from Alexandria in space group Cmmm, lies 7 meV per atom below the crystal. That structure has a formation energy of 0.040 eV per atom and 11.0 Å³ per atom, and is listed with 12 atoms in its primitive cell. On its own mesh of k-points, that structure's gap is zero in r²SCAN.", "The magnetic order is undecided, since the lowest states are too close to rank with confidence."]}, "run_times": {"relaxation_and_ground_state": ["The learned potential PET-OMat, first guess at the structure, which DFT may not use (12 atoms): 7 s on 4 vCPUs (Intel Xeon).", "r²SCAN single point (12 atoms, 81 k-points, spin-polarised): 28 s on 4 vCPUs (Intel Xeon).", "r²SCAN single point, 22 runs: from 11 s (12 atoms, 400 k-points, light settings) to 4.0 min (24 atoms, 200 k-points, spin-polarised, light settings) on 16 vCPUs (Intel Xeon), summing to 36 min.", "r²SCAN relaxation (12 atoms, 288 k-points, spin-polarised, 5 steps): 41 s on 16 vCPUs (Intel Xeon).", "r²SCAN single point, 9 runs (spin-polarised, light settings): from 2.6 min (24 atoms, 200 k-points) to 8.6 min (12 atoms, 400 k-points) on 16 vCPUs (Intel Xeon), summing to 47 min.", "r²SCAN single point with band energies, 2 runs (24 atoms, 450 k-points, spin-polarised): 3.3 min (bands at 138 k-points) and 4.5 min (bands at 139 k-points) on 16 vCPUs (Intel Xeon).", "Together these used 24 vCPU-hours."]}}